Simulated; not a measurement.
{"formula": "La4MgFe", "space_group": "Immm", "property": "plasma frequency and Fermi velocity", "method": {"name": "r²SCAN", "program": "The DFT code and BoltzTraP2 26.3.1", "known_error": "In our tests on 28 metals, its plasma frequencies missed the measured ones by 13% in the median and were mostly too high, most of all in the magnets Fe and FeSn, at 1.7 and 2.6 times the measured."}, "notes": ["BoltzTraP2 interpolated the bands from 3186 irreducible k-points. The sums over the Fermi surface are at 300 K, without spin–orbit coupling. The plasma frequency is Drude's, unscreened. All electrons are taken to have one mean free path λ, which isn't calculated. Correlations that make electrons heavier are left out.", "These are the figures of the magnetic order that is given, and can change much with that order.", "The remaining notes are on the crystal's structure and ground state.", "r²SCAN puts the magnetic metals Cr, Fe and Co too low in energy beside many of their compounds, so one that has been made can seem unstable, most of all where that element is among its competing phases.", "r²SCAN can give a metal moments that are too large, or that the real one lacks, and can choose the wrong order."], "caution": "The crystal's structure or ground state is in some doubt; see the notes after the results.", "structure": {"cell": {"a": 6.172, "b": 7.529, "c": 16.237}, "sites": [["La", "4g", 0, 0.2782, 0], ["La", "4i", 0, 0, 0.1829], ["La", "8l", 0, 0.239, 0.3834], ["Mg", "4j", 0.5, 0, 0.3057], ["Fe", "4e", 0.3096, 0, 0]], "relaxed_in": "r²SCAN", "starting_structure": "a calculated one from the Alexandria database"}, "values": {"plasma_frequency_eV": 2.04, "rms_fermi_velocity_1e5_m_per_s": 2.22, "resistivity_times_mean_free_path_1e-16_ohm_m2": 28.6, "lowest_plasma_frequency_eV": 1.75, "highest_plasma_frequency_eV": 2.24, "resistivity_times_mean_free_path_along_best_axis_1e-16_ohm_m2": 24.9, "resistivity_times_mean_free_path_along_worst_axis_1e-16_ohm_m2": 35.9, "spin_polarisation_of_current_percent": 11}, "ground_state": {"method": "r²SCAN", "program": "dft", "energy_above_hull_meV_per_atom": 109, "magnetic_order": "ferromagnetic"}, "notes_on_the_results": {"notes": ["The plasma frequency is 2.24 eV along b, 2.09 along a and 1.75 along c, with a root mean square of 2.04.", "The resistivity times λ is 24.9 × 10⁻¹⁶ Ω m² along b, 27.0 along a and 35.9 along c, with a harmonic mean of 28.6.", "The mean plasma frequency is 1.52 eV for the majority spin and 1.36 eV for the minority spin, which add in squares. In these sums the two spins have 0.48 and 0.54 states per eV and atom, with root-mean-square velocities of 2.41 and 2.03 × 10⁵ m/s. With one relaxation time, the current's spin polarisation is 11%, in favour of the majority spin.", "The remaining notes are on the crystal's structure and ground state.", "The crystal's relaxation moved far from the starting structure.", "The crystal's relaxation began in space group C2/m with 12 atoms in the primitive cell, and ended within 0.03 Å of the higher symmetry of space group Immm.", "Another structure of this formula, one built by analogy with a form of La₄MgCo, in space group F-43m, lies 7 meV per atom below the crystal."]}, "run_times": {"this_property": ["r²SCAN single point with band energies, 14 runs (12 atoms, 243 k-points, spin-polarised): from 77 s to 4.0 min (both of those: bands at 637 k-points) on 16 vCPUs, summing to 39 min.", "BoltzTraP2, band interpolation and Boltzmann transport, 4 runs (12 atoms, 22 bands): from 4 s (59 irreducible k-points) to 11 s (1,132 irreducible k-points) on 4 vCPUs (AMD EPYC), summing to 25 s.", "BoltzTraP2, band interpolation and Boltzmann transport (12 atoms, 22 bands, 3,186 irreducible k-points): 37 s on 32 vCPUs (AMD EPYC).", "Together these used 11 vCPU-hours."]}}